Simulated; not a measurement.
{"material": "amorphous Hf₀.₉Al₀.₁O₁.₉₅ on 4H-SiC", "family": "amorphous insulators on GaN and silicon carbide", "design": {"channel": "4H-SiC", "host": "Hf", "guest": "Al", "share": 0.1, "nitrogen": 0}, "what": "one cell of amorphous Hf₀.₉Al₀.₁O₁.₉₅", "formula": "Al4Hf31O68", "method": "Quenched from the melt with the learned potential PET-MAD, which also gave the vibrations, and relaxed with its cell in r²SCAN (our DFT code). The gap with vibrations is from one snapshot, so its difference from the gap at rest is noisy. A gap is at Γ. It passes over one filled level for every 20 anions, and up to as many empty ones that are spread over fewer than ten atoms. The optical permittivity is from r²SCAN in VASP.", "check_against_measurements": {"summary": "Barriers for holes were compared with 18 photoemission values from three groups, mostly of simple oxides on GaN. A change of insulator within one group's values was 0.63 eV off, against 1.03 eV for predicting no change, but among the metal oxides alone it was hardly better than predicting no change. Barriers for electrons failed the same check (1.6 eV off, no better than no change), and oxynitrides, the interface's own dipole and the other properties are unchecked.", "properties": {"barrier for holes": {"bar": "missed, with an error in a change of 0.63 eV, where 0.5 was allowed and predicting no change gives 1.03", "least_change_taken_as_resolved": "0.65 eV"}}, "failed": {"barrier for electrons": "an error in a change of 1.63 eV, against a bar of 0.50 and 1.60 for predicting no change"}}, "known_limit": "Against 12 measured cases on GaN and SiC, ten of this method's conduction edges were within about 0.8 eV, as often high as low. MgO's was about 3 eV too low, and that of an oxide of Al and Ti 1.5 eV too high. So a change in the barrier for electrons between insulators was no better than predicting none.", "caveats": ["By our own rule, a cell is partly crystallised if its cations' strongest Bragg peak is over half a perfect crystal's. Glassy ones have 0.15 to 0.4 of it, and some lie between.", "The hybrid's gaps of these glasses can miss those of real films by about 2 eV either way. Silica's is 9.9 eV against a measured 8.9 (Afanas'ev and Stesmans, 2000), and MgO's barriers on GaN are 2.3 eV for holes and 0.1 for electrons, against a measured 1.2 and 2.8 (Supardan and colleagues, 2019)."], "quench_ps": 14.4, "partly_crystallised": false, "density_g_cm3": 8.435, "optical_permittivity_zz": 3.957, "gap_ev": {"r2scan": 4.796, "hse06": 5.893, "dielectric_dependent_pbe0": 6.679, "dielectric_dependent_pbe0_with_vibrations": 6.128}, "cations": {"Al": {"anions_around": 4.0, "median_bond_angstrom": 1.757}, "Hf": {"anions_around": 6.387, "median_bond_angstrom": 2.103}}, "largest_force_left_ev_angstrom": 0.051, "structure_from_learned_potential": {"lattice_angstrom": [[10.975, 0.0, 0.0], [0.0, 10.975, 0.0], [0.0, 0.0, 10.975]], "sites_fractional": [["Al", 0.7032, 0.7937, 0.4647], ["O", 0.0029, 0.3124, 0.2503], ["Hf", 0.4026, 0.6845, 0.0294], ["Hf", 0.7114, 0.4913, 0.372], ["Hf", 0.812, 0.6179, 0.8469], ["Hf", 0.9385, 0.2899, 0.4335], ["O", 0.3404, 0.6717, 0.5673], ["O", 0.8791, 0.4602, 0.4683], ["O", 0.3218, 0.1404, 0.8843], ["O", 0.7123, 0.7794, 0.8543], ["O", 0.0666, 0.9307, 0.3263], ["O", 0.1523, 0.8923, 0.6125], ["Hf", 0.1577, 0.4237, 0.295], ["O", 0.3879, 0.6409, 0.2093], ["Hf", 0.7389, 0.0817, 0.9971], ["O", 0.2096, 0.9153, 0.8595], ["O", 0.9175, 0.141, 0.9543], ["Hf", 0.7389, 0.3565, 0.7103], ["O", 0.2634, 0.3869, 0.9014], ["Hf", 0.4837, 0.285, 0.5544], ["Al", 0.7415, 0.1869, 0.2736], ["Hf", 0.2809, 0.7999, 0.7013], ["O", 0.8673, 0.1231, 0.3507], ["O", 0.2852, 0.5276, 0.3844], ["O", 0.7523, 0.3099, 0.3703], ["O", 0.1322, 0.4222, 0.7142], ["Hf", 0.4545, 0.4665, 0.2353], ["O", 0.098, 0.158, 0.754], ["O", 0.5301, 0.5523, 0.3792], ["O", 0.6134, 0.0961, 0.2421], ["O", 0.7468, 0.924, 0.0913], ["Hf", 0.3854, 0.9586, 0.9392], ["O", 0.7765, 0.6561, 0.0322], ["O", 0.6274, 0.4223, 0.1989], ["Hf", 0.0827, 0.0649, 0.9177], ["Hf", 0.1369, 0.5209, 0.8784], ["O", 0.2972, 0.3676, 0.1833], ["O", 0.734, 0.6411, 0.4972], ["O", 0.7524, 0.9097, 0.3592], ["Hf", 0.3983, 0.6942, 0.3915], ["Hf", 0.26, 0.286, 0.7367], ["O", 0.2436, 0.7918, 0.3333], ["Hf", 0.0665, 0.7363, 0.3372], ["O", 0.4311, 0.9456, 0.2645], ["O", 0.4466, 0.3084, 0.7529], ["Hf", 0.0981, 0.7989, 0.9864], ["O", 0.108, 0.3742, 0.4603], ["O", 0.5489, 0.0466, 0.9891], ["O", 0.6032, 0.1692, 0.6621], ["O", 0.3797, 0.9099, 0.567], ["Hf", 0.2366, 0.952, 0.2188], ["Hf", 0.2285, 0.0312, 0.5257], ["O", 0.3068, 0.8487, 0.0759], ["O", 0.1874, 0.6446, 0.7375], ["O", 0.2646, 0.0829, 0.3543], ["O", 0.9877, 0.6411, 0.9223], ["O", 0.1239, 0.2121, 0.0252], ["Hf", 0.8252, 0.8961, 0.7528], ["O", 0.3174, 0.1563, 0.6135], ["O", 0.1112, 0.9672, 0.0767], ["O", 0.9703, 0.9052, 0.8807], ["Hf", 0.2146, 0.5265, 0.5721], ["Hf", 0.5392, 0.9956, 0.6076], ["O", 0.7319, 0.0292, 0.8262], ["O", 0.8328, 0.4284, 0.0272], ["O", 0.7828, 0.2164, 0.123], ["O", 0.6904, 0.2624, 0.8797], ["O", 0.682, 0.8797, 0.6022], ["O", 0.4068, 0.7858, 0.8634], ["Hf", 0.9061, 0.6154, 0.561], ["O", 0.0531, 0.124, 0.5026], ["Hf", 0.6043, 0.9059, 0.2369], ["Al", 0.981, 0.1379, 0.6479], ["O", 0.0566, 0.4468, 0.0378], ["Hf", 0.9267, 0.5785, 0.1158], ["O", 0.5558, 0.7909, 0.0888], ["Hf", 0.5276, 0.173, 0.8391], ["O", 0.2223, 0.6491, 0.9816], ["O", 0.6741, 0.4924, 0.8422], ["O", 0.4556, 0.31, 0.3603], ["Hf", 0.436, 0.1371, 0.2938], ["O", 0.4941, 0.2841, 0.0099], ["O", 0.0793, 0.6282, 0.495], ["Hf", 0.9563, 0.2901, 0.0707], ["O", 0.0637, 0.5675, 0.2552], ["O", 0.3309, 0.3877, 0.5873], ["O", 0.0149, 0.7516, 0.1446], ["O", 0.9204, 0.7822, 0.4504], ["O", 0.8168, 0.5787, 0.2586], ["O", 0.8646, 0.4942, 0.7106], ["O", 0.8817, 0.7245, 0.707], ["Al", 0.6968, 0.791, 0.013], ["O", 0.9027, 0.999, 0.6203], ["O", 0.8768, 0.2557, 0.6214], ["Hf", 0.9239, 0.9719, 0.4308], ["O", 0.6301, 0.3958, 0.5736], ["O", 0.3323, 0.1029, 0.1299], ["O", 0.5604, 0.7916, 0.385], ["Hf", 0.6389, 0.4075, 0.0092], ["O", 0.5028, 0.1082, 0.4649], ["O", 0.4921, 0.5249, 0.0358], ["Hf", 0.3081, 0.2617, 0.0312], ["O", 0.4715, 0.0012, 0.7741]]}, "structure_after_r2scan": {"lattice_angstrom": [[10.867, -0.223, -0.028], [-0.223, 11.141, -0.033], [-0.028, -0.033, 10.946]], "sites_fractional": [["Al", 0.702, 0.7932, 0.4619], ["O", 0.999, 0.3139, 0.2502], ["Hf", 0.4019, 0.6822, 0.0284], ["Hf", 0.7091, 0.4899, 0.3723], ["Hf", 0.8106, 0.6192, 0.8431], ["Hf", 0.9338, 0.2961, 0.4378], ["O", 0.341, 0.6741, 0.5639], ["O", 0.8751, 0.4613, 0.4721], ["O", 0.3157, 0.1376, 0.8927], ["O", 0.7115, 0.776, 0.8539], ["O", 0.0674, 0.9292, 0.3216], ["O", 0.1541, 0.885, 0.6098], ["Hf", 0.1525, 0.4283, 0.2911], ["O", 0.3848, 0.6381, 0.2056], ["Hf", 0.7382, 0.08, 0.9885], ["O", 0.2101, 0.9115, 0.8546], ["O", 0.9178, 0.1435, 0.9425], ["Hf", 0.7381, 0.3536, 0.711], ["O", 0.2562, 0.3839, 0.9039], ["Hf", 0.4808, 0.2869, 0.5564], ["Al", 0.7486, 0.1823, 0.2756], ["Hf", 0.2824, 0.796, 0.697], ["O", 0.8676, 0.1248, 0.363], ["O", 0.2861, 0.5268, 0.3837], ["O", 0.7521, 0.3107, 0.3634], ["O", 0.1292, 0.4192, 0.7117], ["Hf", 0.4513, 0.4679, 0.2352], ["O", 0.1022, 0.1572, 0.7535], ["O", 0.5295, 0.5538, 0.3773], ["O", 0.6175, 0.0917, 0.2492], ["O", 0.7475, 0.9258, 0.0847], ["Hf", 0.3845, 0.9541, 0.9357], ["O", 0.7751, 0.654, 0.0311], ["O", 0.6237, 0.425, 0.1987], ["Hf", 0.0829, 0.0636, 0.9178], ["Hf", 0.133, 0.5177, 0.8758], ["O", 0.2899, 0.3748, 0.1807], ["O", 0.7331, 0.6433, 0.494], ["O", 0.7578, 0.9068, 0.3562], ["Hf", 0.3954, 0.6932, 0.3874], ["Hf", 0.2579, 0.2916, 0.7374], ["O", 0.243, 0.7892, 0.3317], ["Hf", 0.0631, 0.737, 0.3353], ["O", 0.433, 0.9439, 0.2579], ["O", 0.4464, 0.3157, 0.7584], ["Hf", 0.1028, 0.7981, 0.9841], ["O", 0.1055, 0.3796, 0.4595], ["O", 0.5467, 0.0522, 0.9924], ["O", 0.6055, 0.1824, 0.6708], ["O", 0.387, 0.9163, 0.5752], ["Hf", 0.2378, 0.9505, 0.2196], ["Hf", 0.2329, 0.0308, 0.536], ["O", 0.302, 0.8452, 0.0734], ["O", 0.1864, 0.6398, 0.7336], ["O", 0.275, 0.0678, 0.3659], ["O", 0.9871, 0.6377, 0.9199], ["O", 0.1195, 0.209, 0.0326], ["Hf", 0.8251, 0.894, 0.7509], ["O", 0.3242, 0.1624, 0.6187], ["O", 0.1163, 0.9679, 0.0721], ["O", 0.9692, 0.9055, 0.8807], ["Hf", 0.2128, 0.5245, 0.5693], ["Hf", 0.5497, 0.0034, 0.6155], ["O", 0.727, 0.0231, 0.8174], ["O", 0.8277, 0.4242, 0.0363], ["O", 0.7907, 0.2028, 0.1247], ["O", 0.69, 0.261, 0.8866], ["O", 0.6809, 0.8794, 0.5992], ["O", 0.4076, 0.7881, 0.8601], ["Hf", 0.9052, 0.6189, 0.5598], ["O", 0.0623, 0.121, 0.5056], ["Hf", 0.6062, 0.9059, 0.2342], ["Al", 0.9829, 0.1392, 0.6462], ["O", 0.0533, 0.4462, 0.0352], ["Hf", 0.925, 0.5758, 0.1146], ["O", 0.5562, 0.7895, 0.0862], ["Hf", 0.5191, 0.1807, 0.8452], ["O", 0.2219, 0.6471, 0.9764], ["O", 0.6748, 0.4866, 0.8396], ["O", 0.4519, 0.3078, 0.3608], ["Hf", 0.4431, 0.1335, 0.3003], ["O", 0.49, 0.2869, 0.0131], ["O", 0.0789, 0.6273, 0.491], ["Hf", 0.9547, 0.288, 0.0691], ["O", 0.0656, 0.5702, 0.2505], ["O", 0.3312, 0.3916, 0.5886], ["O", 0.0182, 0.751, 0.1414], ["O", 0.9233, 0.7848, 0.4532], ["O", 0.8204, 0.5802, 0.2619], ["O", 0.8672, 0.4961, 0.7111], ["O", 0.88, 0.7261, 0.7054], ["Al", 0.6998, 0.7882, 0.0126], ["O", 0.9042, 0.9995, 0.6203], ["O", 0.8802, 0.2553, 0.6228], ["Hf", 0.9292, 0.9722, 0.4304], ["O", 0.634, 0.3971, 0.5717], ["O", 0.3277, 0.1124, 0.1449], ["O", 0.5597, 0.7904, 0.3791], ["Hf", 0.6349, 0.4117, 0.0093], ["O", 0.5109, 0.1118, 0.4727], ["O", 0.4915, 0.5285, 0.0318], ["Hf", 0.3025, 0.2605, 0.0366], ["O", 0.4701, 0.0099, 0.7769]]}, "run_times": ["r²SCAN and HSE06 on the channel's crystal in our DFT code (8 atoms): 8 s on 16 vCPUs (Intel Xeon).", "melt, quench and vibrations of the glass with PET-MAD, 6 runs (103 atoms): 2,058 to 2,235 s each on 4 vCPUs (AMD EPYC).", "r²SCAN relaxation of the glass in our DFT code, 6 runs (103 atoms): 117 to 565 s each on 16 vCPUs (AMD EPYC, Intel Xeon).", "levels of the glass in our DFT code, once with HSE06 and twice with dielectric-dependent PBE0, 6 runs (103 atoms): 446 to 1,844 s each on 16 vCPUs (AMD EPYC, Intel Xeon).", "melt and quench of the insulator on the channel with PET-MAD, 10 runs (283 atoms): 1,104 to 4,761 s each on 16 vCPUs (AMD EPYC, Intel Xeon).", "r²SCAN relaxation of the stack in our DFT code, 10 runs (379 atoms): 245 to 524 s each on 16 vCPUs (AMD EPYC, Intel Xeon)."]}